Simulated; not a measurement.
{"formula": "Ag2AuSiSe4", "space_group": "I-42m", "property": "Bader charges", "method": {"name": "r²SCAN+rVV10, with Bader's analysis of the density", "program": "our DFT code", "known_error": "In our tests on over 100 crystals, our DFT code's and VASP's mean charges of an element differed by 0.01 e in the median, and by about 0.3 e at most, in perchlorates, where our DFT code's match a calculation with all the electrons."}, "notes": ["A Bader charge is not an oxidation state: in a salt it's usually smaller, and in an alloy it also counts how the atoms share the space.", "Our own script averages the atoms' charges, and gives any maximum of the density on a bond between two like atoms of a non-metal or metalloid to those atoms.", "Electrons between the atoms, as in an electride, count as an atom's unless the density has a maximum there.", "The values leave out spin–orbit coupling."], "structure": {"cell": {"a": 5.81, "c": 11.579}, "sites": [["Ag", "4d", 0, 0.5, 0.25], ["Au", "2a", 0, 0, 0], ["Si", "2b", 0, 0, 0.5], ["Se", "8i", 0.2277, 0.2277, 0.3868]], "relaxed_in": "r²SCAN+rVV10", "starting_structure": "a calculated one from the Alexandria database"}, "values": {"mean_charges_e": {"Ag": 0.35, "Au": 0.12, "Si": 2.16, "Se": -0.74}, "mean_basin_volumes_Å3": {"Ag": 22.5, "Au": 26.5, "Si": 8.9, "Se": 28.7}}, "ground_state": {"method": "r²SCAN+rVV10", "program": "our DFT code", "energy_above_hull_meV_per_atom": 105, "magnetic_order": "none"}, "run_times": {"this_property": ["Our DFT code, r²SCAN+rVV10 single point with Bader charges (8 atoms, 432 k-points): 56 s on 4 vCPUs (Intel Xeon)."]}}